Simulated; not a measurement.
{"formula": "ZrTi2Pt9", "space_group": "P4/mmm", "property": "electric field gradients and quadrupole couplings", "method": {"name": "r²SCAN", "program": "dft", "known_error": "These runs use's own PAW data, which differ from the ground state's."}, "notes": ["The gradients are for atoms at rest. Vzz is the tensor's principal value of largest size. A coupling is the size of eQVzz/h, for the isotope's tabulated quadrupole moment Q (Stone, IAEA, INDC(NDS)-0833, 2021). A site's number counts its element's sites in the structure's order.", "Spin–orbit coupling is left out, which can move the gradients at and beside Pt. In our tests it moved some heavy elements' by next to nothing, and Bi's in Bi₂Se₃ by over half."], "caution": "Some of these results are doubtful; see the notes after them.", "structure": {"cell": {"a": 3.956, "c": 11.864}, "sites": [["Zr", "1a", 0, 0, 0], ["Ti", "2g", 0, 0, 0.3361], ["Pt", "1c", 0.5, 0.5, 0], ["Pt", "2e", 0, 0.5, 0.5], ["Pt", "2h", 0.5, 0.5, 0.3363], ["Pt", "4i", 0, 0.5, 0.1728]], "relaxed_in": "r²SCAN", "starting_structure": "a calculated one from the Alexandria database"}, "values": {"sites": {"Zr": {"Vzz_1e21_V_per_m2": 0.32, "asymmetry": 0.0, "isotope": "91Zr", "quadrupole_coupling_size_MHz": 1.35, "highest_NQR_line_MHz": 0.406}, "Ti": {"Vzz_1e21_V_per_m2": -0.13, "asymmetry": 0.0, "isotope": "49Ti", "quadrupole_coupling_size_MHz": 0.764, "highest_NQR_line_MHz": 0.164}, "Pt1": {"Vzz_1e21_V_per_m2": -10.6, "asymmetry": 0.0, "Vzz_axis": "along c"}, "Pt2": {"Vzz_1e21_V_per_m2": -8.7, "asymmetry": 0.29, "Vzz_axis": "at right angles to c"}, "Pt3": {"Vzz_1e21_V_per_m2": -9.21, "asymmetry": 0.0, "Vzz_axis": "along c"}, "Pt4": {"Vzz_1e21_V_per_m2": -9.54, "asymmetry": 0.12, "Vzz_axis": "at right angles to c"}}}, "ground_state": {"method": "r²SCAN", "program": "dft", "energy_above_hull_meV_per_atom": 12, "magnetic_order": "none"}, "notes_on_the_results": {"notes": ["By Löwdin's projections in the DFT code, Pt1's d orbitals hold 8.98 electrons, and dxy + dx²−y² − (dxz + dyz)/2 − dz² is −0.01, with z along the axis of Vzz; Pt3's d orbitals hold 8.98 electrons, and dxy + dx²−y² − (dxz + dyz)/2 − dz² is −0.02, with z along the axis of Vzz; Pt4's d orbitals hold 8.98 electrons, and dxy + dx²−y² − (dxz + dyz)/2 − dz² is −0.02, with z along the axis of Vzz. These counts move charge from anions to cations, so they compare only between sites with like neighbours, and to about 0.03 electron. A positive imbalance makes Vzz more positive, but uneven p orbitals, which aren't counted, often outweigh it.", "The gradient at Pt1, Pt2, Pt3 and Pt4 is what is left of large parts that cancel.", "At Zr and Ti, a coarser mesh of k-points may change the gradient by up to a quarter, or by 0.04 × 10²¹ V/m² where it is small.", "We haven't compared a gradient at Pt1, Pt2, Pt3 and Pt4 with measurement, so the known error doesn't cover it."]}, "run_times": {"this_property": ["r²SCAN single point with electric field gradients (12 atoms, 1,014 k-points): 91 s on 4 vCPUs (Intel Xeon).", "r²SCAN single point with electric field gradients on a coarser k-mesh as a check (12 atoms, 486 k-points): 41 s on 4 vCPUs (Intel Xeon).", "r²SCAN single point (12 atoms, 486 k-points): 36 s on 4 vCPUs (AMD EPYC).", "Together these used 11 vCPU-minutes."]}}